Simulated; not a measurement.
{"formula": "Ca5Te4Se", "space_group": "Immm", "property": "Seebeck coefficient against doping and temperature", "of": {"carriers": "electrons"}, "method": {"name": "Boltzmann equation at a constant relaxation time, on r²SCAN's bands with spin–orbit coupling and without rVV10", "program": "The DFT code and BoltzTraP2 26.3.1", "known_error": "In our only tests with gaps over 1 eV in r²SCAN, on three oxides and TiCoSb, whose gaps reach 2.2 eV, it fell short of all 14 measured coefficients, typically by a third. Our checks add no k-points between the lines that a note describes, so a value can occasionally be off by several times what they show, above all where many bands cross near an edge, as in a supercell."}, "notes": ["Each mass is that of one parabolic band with as many electrons and the same conductivity or Seebeck coefficient.", "The values without an axis are for grains of all orientations side by side.", "While one sign of carrier conducts, the coefficient depends on how the relaxation time changes with energy, and not on its length. The second set of values has scattering in proportion to the density of states, which in doped crystals missed measurements by more, nearly always falling short, and sometimes had the wrong sign.", "The highest power factor is sought among the dopings of 10¹⁷ to 10²¹ per cm³ that give the coefficient the carriers' own sign, and leave the Fermi level within 0.5 eV of the gap.", "Doping only moves the Fermi level in the static crystal's bands, which is crude at 10²¹ per cm³. Phonon drag and polarons are left out, and whether the crystal can be so doped or so heated isn't calculated.", "The remaining notes are on the crystal's structure and ground state.", "The gap in r²SCAN+rVV10 is typically 20 to 30% too narrow, by our tests.", "With spin–orbit coupling a gap in r²SCAN+rVV10 is usually too narrow, so it needn't be nearer the real one than the gap without."], "values": {"net_doping_per_cm3": [1e+18, 1e+19, 1e+20, 1e+21], "seebeck_coefficient_microvolt_per_K": {"300 K": [-489, -293, -118, -31], "600 K": [-578, -380, -192, -61], "900 K": [-632, -434, -242, -87]}, "seebeck_coefficient_with_scattering_by_density_of_states_microvolt_per_K": {"300 K": [-444, -251, -90, -16], "600 K": [-533, -336, -151, -33], "900 K": [-583, -386, -195, -51]}, "seebeck_coefficient_by_axis_microvolt_per_K": {"a": {"300 K": [-494, -298, -120, -30], "600 K": [-580, -382, -192, -60], "900 K": [-632, -434, -241, -86]}, "b": {"300 K": [-488, -292, -117, -30], "600 K": [-575, -378, -189, -60], "900 K": [-629, -431, -239, -87]}, "c": {"300 K": [-484, -288, -115, -33], "600 K": [-578, -381, -196, -63], "900 K": [-636, -439, -247, -88]}}, "conductivity_over_relaxation_time_1e18_per_ohm_m_s": {"300 K": [0.071, 0.71, 6.8, 61], "600 K": [0.067, 0.67, 6.6, 60], "900 K": [0.065, 0.65, 6.4, 59]}, "conductivity_over_relaxation_time_by_axis_1e18_per_ohm_m_s": {"a": {"300 K": [0.072, 0.72, 7.1, 62], "600 K": [0.07, 0.7, 6.9, 62], "900 K": [0.068, 0.68, 6.7, 61]}, "b": {"300 K": [0.079, 0.79, 7.5, 64], "600 K": [0.074, 0.74, 7.2, 63], "900 K": [0.071, 0.71, 6.9, 62]}, "c": {"300 K": [0.062, 0.62, 5.6, 56], "600 K": [0.058, 0.57, 5.6, 56], "900 K": [0.056, 0.56, 5.6, 55]}}, "undoped_seebeck_coefficient_microvolt_per_K": {"900 K": -254}, "undoped_seebeck_coefficient_with_scattering_by_density_of_states_microvolt_per_K": {"900 K": 57}, "undoped_seebeck_coefficient_by_axis_microvolt_per_K": {"a": {"900 K": -156}, "b": {"900 K": -307}, "c": {"900 K": -319}}, "undoped_conductivity_over_relaxation_time_1e18_per_ohm_m_s": {"900 K": 0.0002}, "undoped_conductivity_over_relaxation_time_by_axis_1e18_per_ohm_m_s": {"a": {"900 K": 0.00023}, "b": {"900 K": 0.00021}, "c": {"900 K": 0.00017}}, "undoped_carriers_of_each_sign_per_cm3": {"900 K": 1900000000000000.0}, "fermi_level_above_the_conduction_band_bottom_eV": {"300 K": [-0.08, -0.02, 0.07, 0.35], "600 K": [-0.22, -0.1, 0.04, 0.34], "900 K": [-0.38, -0.2, 0.0, 0.33]}, "conductivity_mass_in_electron_masses": {"300 K": [0.4, 0.4, 0.42, 0.46], "600 K": [0.42, 0.42, 0.43, 0.47], "900 K": [0.43, 0.43, 0.44, 0.48]}, "seebeck_mass_in_electron_masses": {"300 K": [0.96, 0.96, 0.94, 1.0], "600 K": [0.96, 0.96, 0.97, 1.0], "900 K": [0.98, 0.98, 0.98, 1.0]}, "highest_power_factor_over_relaxation_time_1e10_W_per_m_K2_s": {"300 K": 9.6, "600 K": 27, "900 K": 49}, "doping_at_that_power_factor_per_cm3": {"300 K": 7e+19, "600 K": 3e+20, "900 K": 5e+20}, "seebeck_coefficient_at_that_power_factor_microvolt_per_K": {"300 K": -146, "600 K": -124, "900 K": -131}, "gap_of_these_bands_eV": 1.68}, "structure": {"cell": {"a": 4.417, "b": 6.276, "c": 22.169}, "sites": [["Ca", "2a", 0, 0, 0], ["Ca", "4i", 0, 0, 0.2018], ["Ca", "4i", 0, 0, 0.4077], ["Te", "4j", 0.5, 0, 0.0995], ["Te", "4j", 0.5, 0, 0.3034], ["Se", "2d", 0.5, 0, 0.5]], "relaxed_in": "r²SCAN+rVV10", "starting_structure": "a calculated one from the Alexandria database"}, "ground_state": {"method": "r²SCAN+rVV10", "program": "dft", "energy_above_hull_meV_per_atom": 17, "magnetic_order": "none"}, "notes_on_the_results": {"notes": ["The bands have a gap of 1.68 eV, against a gap of 1.91 eV without spin–orbit coupling.", "Within 0.3 eV of their bottom, the conduction bands have minima at the zone-boundary point k = (0.5, 0, 0.5) (2 valleys), at the zone-boundary point k = (0, 0, 1) (one valley, 0.01 eV higher) and at a point near k = (0.43, 0, 0) (2 valleys, 0.13 eV higher). Here k is in the reciprocal axes of the conventional cell. Valleys with a barrier of under 15 meV between them count as one. Where two bands cross, the interpolation can make the crossing look like a valley.", "The sums count the calculated bands' states within 1.2 eV of the band edges, with BoltzTraP2's limit on the Fermi function's argument (fd._FD_XMAX) set to 60. For the second set, our script finds the mean squared velocity at each energy in bins of 0.005 meV, on up to eight randomly shifted k-meshes.", "BoltzTraP2 interpolated the bands from 724 k-points that symmetry leaves distinct, and misses further points near the edges by about 1 meV. The crystal's lattice planes lie up to 11.1 Å apart, so each k-point near a band edge was put on a line of 16 across the zone, at right angles to those planes. As a check, the sums were repeated with lines of half as many, and with a Fourier series that is smoother from one line to the next, each time with other random shifts. That changes the given tables of Seebeck coefficients and conductivities by 2% or less, with a coefficient's size taken as at least 86 μV/K and at most 500.", "The undoped values hang on the gap, and the coefficient above all on the assumption that electrons and holes have the same relaxation time. At 900 K the two sets disagree even in its sign, so the bands alone don't settle it. At 900 K they hold only for a perfect crystal, since a real one's defects can outnumber so few carriers. At 300 and 600 K so few carriers cross the gap that they aren't given."]}, "run_times": {"this_property": ["r²SCAN single point, 2 runs (10 atoms): 10 s (25 k-points) and 24 s (120 k-points) on 4 vCPUs (AMD EPYC).", "r²SCAN single point with band energies, 2 runs (10 atoms, 25 k-points): 14 s (bands at 13 k-points) and 24 s (bands at 52 k-points) on 4 vCPUs (AMD EPYC).", "r²SCAN+SOC single point with band energies, 3 runs (10 atoms, 25 k-points): from 40 s (bands at 99 k-points) to 72 s (bands at 137 k-points) on 16 vCPUs, summing to 2.8 min.", "r²SCAN+SOC single point with band energies, 2 runs (10 atoms, 25 k-points, bands at 247 k-points): 2.8 to 4.0 min each on 16 vCPUs (Intel Xeon).", "BoltzTraP2, band interpolation and Boltzmann transport, 3 runs (10 atoms, 9 bands): from 12 s (384 irreducible k-points) to 27 s (724 irreducible k-points) on 4 vCPUs (AMD EPYC), summing to 57 s.", "BoltzTraP2, band interpolation and search for valleys (10 atoms, 9 bands, 236 irreducible k-points): 2 s on 4 vCPUs (AMD EPYC).", "Together these used 2.7 vCPU-hours."]}}